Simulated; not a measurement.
{"formula": "Ca2Rh2GaSn3", "space_group": "Cm", "property": "Bader charges", "method": {"name": "r²SCAN, with Bader's analysis of the density", "program": "our DFT code", "known_error": "In our tests on over 100 crystals, our DFT code's and VASP's mean charges of an element differed by 0.01 e in the median, and by about 0.3 e at most, in perchlorates, where our DFT code's match a calculation with all the electrons."}, "notes": ["Sites are numbered by element in the order of the structure's list, and are given only where an element's atoms differ by 0.05 e or more.", "A Bader charge is not an oxidation state: in a salt it's usually smaller, and in an alloy it also counts how the atoms share the space.", "Our own script averages the atoms' charges, and gives any maximum of the density on a bond between two like atoms of a non-metal or metalloid to those atoms.", "Electrons between the atoms, as in an electride, count as an atom's unless the density has a maximum there.", "The values leave out spin–orbit coupling."], "structure": {"cell": {"a": 10.775, "b": 4.329, "c": 7.339, "beta": 90.08}, "sites": [["Ca", "2a", 0, 0, 0], ["Ca", "2a", 0.1333, 0, 0.5223], ["Rh", "2a", 0.2722, 0, 0.9961], ["Rh", "2a", 0.8503, 0, 0.5076], ["Ga", "2a", 0.7223, 0, 0.808], ["Sn", "2a", 0.4163, 0, 0.3001], ["Sn", "2a", 0.4213, 0, 0.7066], ["Sn", "2a", 0.7069, 0, 0.2013]], "relaxed_in": "r²SCAN", "starting_structure": "a calculated one from the Open Quantum Materials Database"}, "values": {"mean_charges_e": {"Ca": 1.38, "Rh": -1.19, "Ga": -0.03, "Sn": -0.11}, "charges_of_unlike_sites_e": {"Sn1": -0.09, "Sn2": -0.16, "Sn3": -0.09}, "mean_basin_volumes_Å3": {"Ca": 14.0, "Rh": 23.2, "Ga": 19.6, "Sn": 25.7}}, "ground_state": {"method": "r²SCAN", "program": "our DFT code", "energy_above_hull_meV_per_atom": 23, "magnetic_order": "none"}, "run_times": {"this_property": ["Our DFT code, r²SCAN single point with Bader charges (8 atoms, 540 k-points): 23 s on 16 vCPUs (AMD EPYC)."]}}